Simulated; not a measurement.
{"formula": "CaY3Ti4O12", "space_group": "P1", "property": "magnetic ground state among collinear orders", "method": {"name": "r²SCAN+U (U = 1.4 eV on Ti)", "program": "dft", "known_error": "On oxides and halides with a U in our tests, it told rightly whether a magnet has a net moment or is an antiferromagnet in 158 of 184, missed measured ordered moments by 0.3 μB on average, and gave an order to 10 of 11 that really have none. Its competing phases and elements may have used any of our builds. Put on one zero, their energies agreed within 0.13 meV per atom in nine of ten, but about one magnetic run in fifty ended in another state."}, "notes": ["The moments are spins alone, and a site's is that within a sphere whose radius is about 0.4 of its atom's shortest bond.", "A label such as Ti3 counts that element's sites, in the structure's order.", "A U can give moments to a compound with one d electron that really has none, as it does the metal SrVO₃, and VO₂, whose ions really pair.", "With a U, an order of the d orbitals can distort a crystal far more than it really does."], "caution": "Some of these results are doubtful; see the notes after them.", "structure": {"cell": {"a": 5.355, "b": 5.63, "c": 7.667, "alpha": 89.85, "beta": 89.94, "gamma": 89.98}, "sites": [["Ca", "1a", 0, 0, 0], ["Y", "1a", 0.0318, 0.1327, 0.495], ["Y", "1a", 0.4949, 0.6298, 0.4961], ["Y", "1a", 0.5336, 0.4926, 0.0014], ["Ti", "1a", 0.0121, 0.564, 0.7501], ["Ti", "1a", 0.0117, 0.5647, 0.2465], ["Ti", "1a", 0.5156, 0.0604, 0.7511], ["Ti", "1a", 0.5167, 0.0607, 0.2469], ["O", "1a", 0.1291, 0.5933, 0.9908], ["O", "1a", 0.2132, 0.8724, 0.3065], ["O", "1a", 0.2181, 0.8699, 0.6824], ["O", "1a", 0.3154, 0.3718, 0.3014], ["O", "1a", 0.3207, 0.3532, 0.6829], ["O", "1a", 0.4137, 0.0998, 0.9893], ["O", "1a", 0.6326, 0.0192, 0.505], ["O", "1a", 0.6906, 0.7569, 0.8022], ["O", "1a", 0.7003, 0.7428, 0.2008], ["O", "1a", 0.8034, 0.2578, 0.8019], ["O", "1a", 0.8124, 0.2549, 0.1998], ["O", "1a", 0.9004, 0.5245, 0.504]], "relaxed_in": "r²SCAN+U (U = 1.4 eV on Ti)", "starting_structure": "a calculated one from the Materials Project"}, "values": {"magnetic_order": "ferromagnetic", "kind_of_order_is_decided_in_this_method": true, "net_moment_μB_per_formula_unit": 3.0, "magnetisation_T": 0.15, "site_moments_μB": {"Ti3": 0.1, "Ti4": 0.65, "Ti1": 0.64, "Ti2": 0.66}, "list_of_orders_from_another_structure_or_filling": [{"order": "parallel spins", "energy_meV_per_magnetic_atom": 0}, {"order": "spins opposed in none of the Ti–Ti pairs at 3.78 Å, 1/4 at 3.87 Å, none at 3.91 Å and none at 5.35 Å", "energy_meV_per_magnetic_atom": 3.6}, {"order": "spins opposed in none of the Ti–Ti pairs at 3.78 Å, half at 3.87 Å, none at 3.91 Å and all at 5.35 Å", "energy_meV_per_magnetic_atom": 8.0}, {"order": "spins opposed in none of the Ti–Ti pairs at 3.78 Å, 1/4 at 3.87 Å, all at 3.91 Å and all at 5.35 Å", "energy_meV_per_magnetic_atom": 8.6}, {"order": "spins opposed in all of the Ti–Ti pairs at 3.78 Å, all at 3.87 Å, all at 3.91 Å and none at 5.35 Å", "energy_meV_per_magnetic_atom": 81}]}, "ground_state": {"method": "r²SCAN+U", "program": "dft", "energy_above_hull_meV_per_atom": 0}, "notes_on_the_results": {"notes": ["By their coarse meshes of k-points, the list's energies can be several meV off.", "The runs in the list of orders had another structure, spin state or filling of the orbitals than the ground state, so their energies don't measure the coupling of its spins.", "The crystal's relaxation began in space group Pm with 20 atoms in the primitive cell, and didn't keep that symmetry.", "The pairs that O bridges at over 140° are Ti–O–Ti at 3.81 to 3.92 Å (142 to 149°).", "This is the lowest state found from 33 collinear starts. The list's distances and energies, per magnetic atom, are from rougher runs with fewer k-points, on the structure to which parallel spins first relaxed. With the two compared states relaxed and with the full k-points, the best other state lies 1.8 meV per magnetic atom higher. The list leaves out further states. In the list, the state at +81 is a metal. The atoms that count as magnetic here are 3/4 of the Ti.", "Parallel spins end 35 meV per magnetic atom lower from a later start than from their first one, which may come from another structure, other moments or another filling of the orbitals.", "The electrons with a U may settle in several states, and this is the lowest that a search found in this cell. The orbitals with a U have less symmetry than the starting structure, and the atoms were free to follow."]}}